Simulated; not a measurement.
{"formula": "Sr13Si14O", "space_group": "C2/m", "property": "electric field gradients and quadrupole couplings", "method": {"name": "r²SCAN", "program": "dft", "known_error": "In our tests on 74 crystals, 83 quadrupole couplings of various elements lay typically 10% from the measured ones, and within 25% four times in five, though small ones can be far off."}, "notes": ["The gradients are for atoms at rest. Vzz is the tensor's principal value of largest size. A coupling is the size of eQVzz/h, for the isotope's tabulated quadrupole moment Q (Stone, IAEA, INDC(NDS)-0833, 2021). A site's number counts its element's sites in the structure's order."], "caution": "Some of these results are doubtful; see the notes after them.", "structure": {"cell": {"a": 22.078, "b": 4.828, "c": 16.876, "beta": 125.16}, "sites": [["Sr", "2a", 0, 0, 0], ["Sr", "4i", 0.31, 0, 0.1115], ["Sr", "4i", 0.3097, 0, 0.3574], ["Sr", "4i", 0.3175, 0, 0.6091], ["Sr", "4i", 0.3484, 0, 0.8845], ["Sr", "4i", 0.4976, 0, 0.1491], ["Sr", "4i", 0.4983, 0, 0.38], ["Si", "4i", 0.0634, 0, 0.3096], ["Si", "4i", 0.0667, 0, 0.5505], ["Si", "4i", 0.0695, 0, 0.7902], ["Si", "4i", 0.1299, 0, 0.2376], ["Si", "4i", 0.1318, 0, 0.9608], ["Si", "4i", 0.1363, 0, 0.4833], ["Si", "4i", 0.1421, 0, 0.725], ["O", "2b", 0, 0.5, 0]], "relaxed_in": "r²SCAN", "starting_structure": "a guess, made by putting other elements into another crystal's structure, and relaxing or resizing it with learned potentials"}, "values": {"sites": {"Sr1": {"Vzz_1e21_V_per_m2": -14.0, "asymmetry": 0.01, "isotope": "87Sr", "quadrupole_coupling_size_MHz": 103, "highest_NQR_line_MHz": 17.2}, "Sr2": {"Vzz_1e21_V_per_m2": -1.56, "asymmetry": 0.82, "isotope": "87Sr", "quadrupole_coupling_size_MHz": 11.5, "highest_NQR_line_MHz": 1.81}, "Sr3": {"Vzz_1e21_V_per_m2": -2.16, "asymmetry": 0.16, "isotope": "87Sr", "quadrupole_coupling_size_MHz": 15.9, "highest_NQR_line_MHz": 2.65}, "Sr4": {"Vzz_1e21_V_per_m2": 1.11, "asymmetry": 0.67, "isotope": "87Sr", "quadrupole_coupling_size_MHz": 8.22, "highest_NQR_line_MHz": 1.32}, "Sr5": {"Vzz_1e21_V_per_m2": -4.23, "asymmetry": 0.26, "isotope": "87Sr", "quadrupole_coupling_size_MHz": 31.2, "highest_NQR_line_MHz": 5.17}, "Sr6": {"Vzz_1e21_V_per_m2": -3.02, "asymmetry": 0.12, "isotope": "87Sr", "quadrupole_coupling_size_MHz": 22.3, "highest_NQR_line_MHz": 3.71}, "Sr7": {"Vzz_1e21_V_per_m2": 1.0, "asymmetry": 0.07, "isotope": "87Sr", "quadrupole_coupling_size_MHz": 7.39, "highest_NQR_line_MHz": 1.23}, "Si1": {"Vzz_1e21_V_per_m2": -2.74, "asymmetry": 0.29}, "Si2": {"Vzz_1e21_V_per_m2": -2.16, "asymmetry": 0.51}, "Si3": {"Vzz_1e21_V_per_m2": -2.44, "asymmetry": 0.47}, "Si4": {"Vzz_1e21_V_per_m2": 4.09, "asymmetry": 0.25}, "Si5": {"Vzz_1e21_V_per_m2": 3.9, "asymmetry": 0.42}, "Si6": {"Vzz_1e21_V_per_m2": 2.4, "asymmetry": 0.78}, "Si7": {"Vzz_1e21_V_per_m2": -3.05, "asymmetry": 0.64}, "O": {"Vzz_1e21_V_per_m2": -3.78, "asymmetry": 0.68, "Vzz_axis": "along b (towards a neighbouring Sr)", "isotope": "17O", "quadrupole_coupling_size_MHz": 2.34, "highest_NQR_line_MHz": 0.653}}}, "ground_state": {"method": "r²SCAN", "program": "dft", "energy_above_hull_meV_per_atom": 6, "magnetic_order": "none"}, "notes_on_the_results": {"notes": ["By Löwdin's projections, O's p orbital along the axis of Vzz holds 1.71 electrons, and the two across it 1.64 each on average. These counts move charge from anions to cations, so they compare only between sites with like neighbours, and to about 0.03 electron. In our tests an imbalance of under 0.2 electron followed the gradient poorly.", "At Sr1, Sr2, Sr3, Sr4, Sr5, Sr6, Sr7, Si1, Si2, Si3, Si4, Si5, Si6 and Si7, a coarser mesh of k-points may change the gradient by up to a quarter, or by 0.04 × 10²¹ V/m² where it is small.", "Where the asymmetry is near 1, Vzz's sign and axis say little."]}, "run_times": {"this_property": ["r²SCAN single point with electric field gradients, 2 runs (28 atoms): 19 s (80 k-points) and 21 s (144 k-points) on 16 vCPUs (AMD EPYC).", "r²SCAN single point (28 atoms, 120 k-points): 34 s on 16 vCPUs (AMD EPYC).", "Together these used 20 vCPU-minutes."]}}